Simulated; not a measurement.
{"formula": "Mg3(SO4)2(OH)2", "space_group": "P4_32_12", "property": "relaxed structure and formation energy", "method": {"name": "r²SCAN", "program": "dft", "known_error": "On oxides and halides in our tests, it missed measured formation enthalpies by 0.07 eV per atom and volumes by 1% on average. Its competing phases and elements may have used any of our builds. Put on one zero, their energies agreed within 0.13 meV per atom in nine of ten, but about one magnetic run in fifty ended in another state."}, "notes": ["The hull is built from a list of measured and predicted phases of these elements, in the same method. Most of those were relaxed by a learned potential and then loosely by DFT, which in a few left the potential's cell as it was.", "A label such as Mg1 counts that element's sites, in the structure's order.", "The formation energy is relative to hcp Mg, H₂ molecules, orthorhombic S₈ and O₂ molecules.", "The gap in r²SCAN is typically 20 to 30% too narrow, by our tests."], "caution": "Some of these results are doubtful; see the notes after them.", "values": {"formation_energy_eV_per_atom": -2.076, "energy_above_hull_meV_per_atom": 0, "cohesive_energy_eV_per_atom": 4.67, "band_gap_eV": 6.56, "gap_is_direct": false, "least_direct_gap_eV": 6.63, "density_g_per_cm3": 2.77, "volume_Å3_per_atom": 10.56, "magnetic_order": "none", "dimensions_of_bonding": 3, "is_polar": false, "nearest_neighbours_Å": {"H–O": 0.97, "S–O": 1.46, "Mg–O": 2.02}, "neighbours": {"Mg1 and Mg2": "6 O at 2.02 to 2.19 Å [MgO₆ octahedron, angles 76 to 101°]", "H": "1 O at 0.97 Å, facing 1 O at 2.25 Å (O–H···O 148°)", "S": "4 O (2 at 1.46 and 2 at 1.49 Å)", "O1": "1 H at 0.97 Å and 3 Mg (2 at 2.03 and 1 at 2.10 Å)", "O2 and O3": "1 S at 1.46 Å and 1 Mg at 2.02 to 2.03 Å", "O4 and O5": "1 S at 1.49 Å and 2 Mg at 2.08 to 2.19 Å"}, "shortest_distances_of_other_pairs_Å": {"Mg–Mg": 2.86}, "lowest_mixture_of_other_formulas": [{"formula": "MgSO4·H2O", "space_group": "C2/c", "share_of_atoms": 0.529, "formation_energy_eV_per_atom": -1.797, "structure_is_from": "the Materials Project"}, {"formula": "MgSO4", "space_group": "Cmcm", "share_of_atoms": 0.353, "formation_energy_eV_per_atom": -2.123, "structure_is_from": "the Materials Project"}, {"formula": "MgO", "space_group": "Fm-3m", "share_of_atoms": 0.118, "formation_energy_eV_per_atom": -2.973, "structure_is_from": "the Materials Project"}], "energy_above_that_mixture_meV_per_atom": -25}, "measured": ["Measured at an unlisted temperature: a = 7.454 Å and c = 12.885 Å (Fleet and Knipe, Acta Crystallographica B, 1997; COD 2101855). The relaxed volume is 0.3% larger. In the measured cell, the relaxed fractional coordinates put every atom but H within 0.03 Å of its measured place, and every H within 0.19 Å. A measured place of H is often rough, above all where it was found with X-rays, which hardly see H and put it too near the atom that it is bonded to.", "Measured: volume 10.53 Å³/atom (293 K, diffraction)."], "structure": {"cell": {"a": 7.457, "c": 12.91}, "sites": [["Mg", "4a", 0.1236, 0.1236, 0], ["Mg", "8b", 0.1018, 0.3564, 0.7563], ["H", "8b", 0.1023, 0.821, 0.3592], ["S", "8b", 0.0023, 0.7494, 0.8726], ["O", "8b", 0.0115, 0.7426, 0.3876], ["O", "8b", 0.1082, 0.1388, 0.3052], ["O", "8b", 0.1108, 0.3579, 0.4413], ["O", "8b", 0.118, 0.6276, 0.8101], ["O", "8b", 0.1243, 0.8666, 0.9336]], "relaxed_in": "r²SCAN", "before_relaxation": {"source": "a measured one from the Crystallography Open Database", "space_group": "P4_32_12", "cell": {"a": 7.454, "c": 12.885}, "sites": [["Mg", "4a", 0.1239, 0.1239, 0], ["Mg", "8b", 0.1007, 0.3555, 0.7562], ["H", "8b", 0.083, 0.814, 0.367], ["S", "8b", 0.0028, 0.7494, 0.8726], ["O", "8b", 0.0116, 0.7417, 0.3878], ["O", "8b", 0.1099, 0.1416, 0.3057], ["O", "8b", 0.1109, 0.3555, 0.4414], ["O", "8b", 0.1204, 0.6304, 0.8103], ["O", "8b", 0.1263, 0.8649, 0.9331]]}}, "notes_on_the_results": {"notes": ["DFT reaches this structure both by itself and after a learned potential has taken the relaxation's first steps. No distortion of lower symmetry was looked for, except any that an order of spins or orbitals brings, so the crystal may be unstable against one.", "Through its 6 O, Mg1 shares faces with 2 Mg, and corners with 2 Mg (Mg–O–Mg 125°) and 4 S. Through its 6 O, Mg2 shares a face with 1 Mg, and corners with 3 Mg (Mg–O–Mg 125 to 128°) and 4 S. Through its 4 O, S shares corners with 6 Mg.", "Learned potentials relaxed some other structures of this formula and put them higher, and DFT didn't calculate them, so one may still be lower. The nearest is in space group C2/m, and is estimated to lie about 10 meV per atom higher.", "The relaxed crystal is itself among the listed phases, and the Materials Project or the COD lists a sample in its space group.", "No moments survive from a start with parallel spins.", "The band gap is indirect, from M to Γ. The least direct gap lies at Γ."]}, "run_times": {"relaxation_and_ground_state": ["The learned potential PET-MAD, first guess at the structure, which DFT may not use (68 atoms): 18 s on 4 vCPUs (Intel Xeon).", "r²SCAN single point, 2 runs (68 atoms, 18 k-points, spin-polarised): 19 to 30 s each on 16 vCPUs (AMD EPYC).", "r²SCAN single point (68 atoms, 75 k-points): 52 s on 4 vCPUs (Intel Xeon 6975P-C).", "r²SCAN relaxation, 2 runs (68 atoms): 32 s (8 k-points, 7 steps) and 59 s (18 k-points, 4 steps) on 4 vCPUs (Intel Xeon).", "r²SCAN single point with band energies, 2 runs (68 atoms, 18 k-points): 81 s (bands at 6 k-points) and 1.8 min (bands at 23 k-points) on 4 vCPUs (Intel Xeon).", "Together these used 37 vCPU-minutes."]}}